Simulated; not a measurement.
{"formula": "Pd3Pt2", "space_group": "I4/mmm", "property": "orbital make-up of the electronic states", "method": {"name": "r²SCAN, with Löwdin's projections of the states", "program": "our DFT code", "known_error": "In our tests on 61 crystals, our DFT code and VASP agreed within 0.05 eV on a centre and 1 point on a share nine times in ten, but another choice of orbitals often changes a share by 10 to 60% of itself, and typically moves a centre by 0.1 eV, or by 0.3 for an early metal's d and 0.7 for a metal's p."}, "notes": ["Our DFT code projects the states on free atoms' orbitals, made orthogonal by Löwdin's method, and our own script averages over energy, so counts and shares are approximate.", "A shell's centre is the mean energy of the middle 80% of its filled states, over all its element's atoms, and its marks are the means around their 10% and 90% points. Its count includes its share of the bonds, so a formally empty shell has one too.", "Energies are from the Fermi level, and states are counted down to −12 eV. A shell may have gaps between its marks, so its centre is a mean and needn't be a level. Weight in a distant band can pull a mark far out, and the centre too.", "Densities of states are of both spins, and are converged to about 5%, except beside narrow peaks and in dips. Those at the Fermi level are averaged over about 0.1 eV, so beside a steep edge they take in its tail.", "The rest of the states lies in shells that aren't named, such as most elements' outer s, or in no orbital, as between the atoms. Most metals' empty p shells aren't projected on, so their neighbours' counts and shares take in part of that weight.", "These states are calculated without spin–orbit coupling, which would split Pt 5d.", "The remaining notes are on the crystal's structure and ground state.", "The magnetic orders were compared without spin–orbit coupling, which is strong on Pt, and can change which is lowest."], "caution": "The crystal's structure or ground state is in some doubt; see the notes after the results.", "structure": {"cell": {"a": 2.766, "c": 19.708}, "sites": [["Pd", "2a", 0, 0, 0], ["Pd", "4e", 0, 0, 0.2001], ["Pt", "4e", 0, 0, 0.4]], "relaxed_in": "r²SCAN", "starting_structure": "a calculated one from the Alexandria database"}, "values": {"filled_shells": {"Pd 4d": {"electrons_per_atom": 9.2, "centre_eV": -2.73, "lower_mark_eV": -5.1, "upper_mark_eV": -0.6}, "Pt 5d": {"electrons_per_atom": 8.9, "centre_eV": -3.12, "lower_mark_eV": -5.5, "upper_mark_eV": -0.6}}, "states_at_the_fermi_level_per_eV_per_atom": 1.46, "mean_states_per_eV_per_atom_in_ranges_from_the_fermi_level": {"−1.5 to 0 eV": 1.58, "−0.3 to 0 eV": 1.73, "0 to 0.3 eV": 1.2, "0 to 1.5 eV": 0.52}, "shares_at_the_fermi_level_percent": {"Pd 4d": 56, "Pt 5d": 40, "the rest": 5}, "states_at_the_fermi_level_per_eV_per_atom_of_its_element": {"Pd 4d": 1.36, "Pt 5d": 1.45}}, "ground_state": {"method": "r²SCAN", "program": "our DFT code", "energy_above_hull_meV_per_atom": 12, "magnetic_order": "ferromagnetic"}, "notes_on_the_results": {"notes": ["Within 1.5 eV of the Fermi level the density of states, per eV and atom and averaged over about 0.1 eV, is highest (1.86) at −0.35 eV. Within 1.5 eV of the Fermi level it is lowest (0.24) at +1.25 eV.", "The remaining notes are on the crystal's structure and ground state.", "DFT often gives a metal weak moments that the real one lacks, so this one's may not be real.", "Spin–orbit coupling takes the ground state's largest spin moment from 0.44 to 0.26 μB."]}, "run_times": {"this_property": ["Our DFT code, r²SCAN single point with density of states (5 atoms, 13×13×13 k-mesh, 24×24×24 k-mesh for the density of states, spin-polarised): 45 s on 16 vCPUs (AMD EPYC)."]}}